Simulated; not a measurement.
{"formula": "RbTlThBr6", "space_group": "P-31c", "property": "electric field gradients and quadrupole couplings", "method": {"name": "r²SCAN+rVV10", "program": "dft", "known_error": "In our tests on 74 crystals, 83 quadrupole couplings of various elements lay typically 10% from the measured ones, and within 25% four times in five, though small ones can be far off."}, "notes": ["The gradients are for atoms at rest. Vzz is the tensor's principal value of largest size. A coupling is the size of eQVzz/h, for the isotope's tabulated quadrupole moment Q (Stone, IAEA, INDC(NDS)-0833, 2021).", "Spin–orbit coupling is left out, which can move the gradients at and beside Tl and Th. In our tests it moved some heavy elements' by next to nothing, and Bi's in Bi₂Se₃ by over half.", "We haven't compared a gradient at Tl and Th with measurement, so the known error doesn't cover it.", "The remaining notes are on the crystal's structure and ground state.", "Without spin–orbit coupling, the gap in r²SCAN+rVV10 of a halide of Tl or Pb is typically about 10% too narrow.", "With spin–orbit coupling a gap in r²SCAN+rVV10 is usually too narrow, so it needn't be nearer the real one than the gap without."], "structure": {"cell": {"a": 8.256, "c": 12.352}, "sites": [["Rb", "2c", "1/3", "2/3", 0.25], ["Tl", "2b", 0, 0, 0], ["Th", "2d", "2/3", "1/3", 0.25], ["Br", "12i", 0.0521, 0.3807, 0.6194]], "relaxed_in": "r²SCAN+rVV10", "starting_structure": "a calculated one from the Alexandria database"}, "values": {"sites": {"Rb": {"Vzz_1e21_V_per_m2": 1.85, "asymmetry": 0.0, "isotope": "87Rb", "quadrupole_coupling_size_MHz": 5.96, "highest_NQR_line_MHz": 2.98}, "Tl": {"Vzz_1e21_V_per_m2": 6.17, "asymmetry": 0.0}, "Th": {"Vzz_1e21_V_per_m2": 4.02, "asymmetry": 0.0, "isotope": "229Th", "quadrupole_coupling_size_MHz": 302, "highest_NQR_line_MHz": 90.6}, "Br": {"Vzz_1e21_V_per_m2": 8.39, "asymmetry": 0.58, "Vzz_axis": "at 16° to its shortest bond (to Th)", "isotope": "79Br", "quadrupole_coupling_size_MHz": 62.6, "highest_NQR_line_MHz": 33.0}}}, "ground_state": {"method": "r²SCAN+rVV10", "program": "dft", "energy_above_hull_meV_per_atom": 67, "magnetic_order": "none"}, "notes_on_the_results": {"notes": ["By Löwdin's projections, Br's p orbital along the axis of Vzz holds 1.71 electrons, and the two across it 1.85 each on average. These counts move charge from anions to cations, so they compare only between sites with like neighbours, and to about 0.03 electron. In our tests an imbalance of under 0.2 electron followed the gradient poorly."]}, "run_times": {"this_property": ["r²SCAN+rVV10 single point with electric field gradients (18 atoms, 75 k-points): 15 s on 16 vCPUs (Intel Xeon).", "r²SCAN+rVV10 single point (18 atoms, 75 k-points): 18 s on 16 vCPUs (Intel Xeon).", "Together these used 8.8 vCPU-minutes."]}}